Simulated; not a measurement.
{"formula": "LiAcHf2N4", "space_group": "Cmcm", "property": "electric field gradients and quadrupole couplings", "method": {"name": "r²SCAN", "program": "dft", "known_error": "In our tests on 74 crystals, 83 quadrupole couplings of various elements lay typically 10% from the measured ones, and within 25% four times in five, though small ones can be far off."}, "notes": ["The gradients are for atoms at rest. Vzz is the tensor's principal value of largest size. A coupling is the size of eQVzz/h, for the isotope's tabulated quadrupole moment Q (Stone, IAEA, INDC(NDS)-0833, 2021). A site's number counts its element's sites in the structure's order.", "Spin–orbit coupling is left out, which can move the gradients at and beside Hf. In our tests it moved some heavy elements' by next to nothing, and Bi's in Bi₂Se₃ by over half.", "We haven't compared a gradient at Ac with measurement, so the known error doesn't cover it."], "caution": "Some of these results are doubtful; see the notes after them.", "structure": {"cell": {"a": 3.335, "b": 10.957, "c": 11.166}, "sites": [["Li", "4c", 0, 0.1657, 0.25], ["Ac", "4c", 0, 0.8964, 0.25], ["Hf", "8f", 0, 0.3643, 0.5573], ["N", "4a", 0, 0, 0], ["N", "4c", 0, 0.5743, 0.25], ["N", "8f", 0, 0.2595, 0.1055]], "relaxed_in": "r²SCAN", "starting_structure": "a calculated one from the Alexandria database"}, "values": {"sites": {"Li": {"Vzz_1e21_V_per_m2": -0.08, "asymmetry": 0.88, "isotope": "7Li", "quadrupole_coupling_size_MHz": 0.078, "highest_NQR_line_MHz": 0.044}, "Ac": {"Vzz_1e21_V_per_m2": -24.0, "asymmetry": 0.6}, "Hf": {"Vzz_1e21_V_per_m2": -13.2, "asymmetry": 0.72, "isotope": "177Hf", "quadrupole_coupling_size_MHz": 1072, "highest_NQR_line_MHz": 217}, "N1": {"Vzz_1e21_V_per_m2": -1.99, "asymmetry": 0.02, "Vzz_axis": "at 46° to its shortest bond (to Hf)", "isotope": "14N", "quadrupole_coupling_size_MHz": 0.982, "highest_NQR_line_MHz": 0.74}, "N2": {"Vzz_1e21_V_per_m2": 1.11, "asymmetry": 0.69, "Vzz_axis": "along b", "isotope": "14N", "quadrupole_coupling_size_MHz": 0.55, "highest_NQR_line_MHz": 0.506}, "N3": {"Vzz_1e21_V_per_m2": -1.64, "asymmetry": 0.64, "Vzz_axis": "towards a neighbouring Li", "isotope": "14N", "quadrupole_coupling_size_MHz": 0.81, "highest_NQR_line_MHz": 0.738}}}, "ground_state": {"method": "r²SCAN", "program": "dft", "energy_above_hull_meV_per_atom": 0, "magnetic_order": "none"}, "notes_on_the_results": {"notes": ["By Löwdin's projections, N1's p orbital along the axis of Vzz holds 1.46 electrons, and the two across it 1.39 each on average; N2's p orbital along the axis of Vzz holds 1.40 electrons, and the two across it 1.46 each on average; N3's p orbital along the axis of Vzz holds 1.48 electrons, and the two across it 1.40 each on average. These counts move charge from anions to cations, so they compare only between sites with like neighbours, and to about 0.03 electron. In our tests an imbalance of under 0.2 electron followed the gradient poorly.", "Where the asymmetry is near 1, Vzz's sign and axis say little.", "The remaining notes are on the crystal's structure and ground state.", "In r²SCAN, a gap as narrow as this crystal's is often half the real one, or less."]}, "run_times": {"this_property": ["r²SCAN single point with electric field gradients (16 atoms, 192 k-points): 60 s on 4 vCPUs (Intel Xeon).", "r²SCAN single point (16 atoms, 192 k-points): 97 s on 4 vCPUs (Intel Xeon).", "Together these used 10 vCPU-minutes."]}}